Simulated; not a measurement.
{"formula": "CuInS2", "space_group": "P-4m2", "property": "point defect", "of": {"defect": "Dy on In's site"}, "method": {"name": "HSE06 supercell at one k-point, with the atoms relaxed from where r²SCAN left them after a search in PBEsol, and corrected for its size, with r²SCAN's changes of energy in a larger supercell of 96 atoms, with the 4f electrons of Dy held in the core, as many as Dy³⁺ has", "program": "VASP 6.6.1, with our DFT code for the band gap and the permittivities, and pydefect 0.10.1 for the correction", "known_error": "This sort of defect wasn't checked systematically, but donors' levels deeper than 0.1 eV were 0.3 eV from measured ones on average, and anion vacancies' 0.5 eV; any level at which the 4f shell of Dy gains or loses an electron is missing, and so is any charge that needs one; those tests had no larger supercell and no relaxation in the hybrid."}, "notes": ["Charges from +2 to −2 were calculated, in a supercell of 48 atoms whose images lie 10.4 Å apart. There, at one mean-value k-point, away from Γ, VASP relaxed 15 defect structures with PBEsol, and then, with r²SCAN, the best at each charge that the defect held. A relaxation stops, often at its first step in the second functional, once it is predicted to gain under 4 meV more in the first or 8 meV in the second, and that gain is counted. One that runs out of steps may have up to 50 meV left. The size correction (after Kumagai and Oba) uses a static permittivity of 11.7 to 12.3 by axis. Across a direct gap of only 0.32 eV that permittivity may be too large, and so the correction too small.", "The 4f electrons of Dy are held in the core, so any band edge, level or trapping that they would bring is left out.", "An electron that might trap itself beside it wasn't sought. Only the nearest neighbours are listed, so longer bonds may be left out.", "The remaining notes are on the crystal's structure and ground state.", "r²SCAN puts Cu's and Ag's filled d levels too high, so such a compound's gap is typically 0.6 to 1.1 eV too narrow, and can close."], "caution": "Some of these results are doubtful; see the notes after them.", "structure": {"cell": {"a": 3.932, "c": 5.49}, "sites": [["Cu", "1a", 0, 0, 0], ["In", "1c", 0.5, 0.5, 0.5], ["S", "2g", 0, 0.5, 0.2222]], "relaxed_in": "r²SCAN", "starting_structure": "a calculated one from the Open Quantum Materials Database"}, "values": {"host_band_gap_eV": 1.19, "stable_charges": [0], "transition_levels": []}, "ground_state": {"method": "r²SCAN", "program": "our DFT code", "energy_above_hull_meV_per_atom": 0, "magnetic_order": "none"}, "notes_on_the_results": {"notes": ["VASP then relaxed the perfect cell and one of the defect's structures in HSE06, on the same lattice. The perfect cell's atoms moved by up to 0.04 Å, which gained 0.12 eV, and the defect's structures were given the same moves beforehand. The valence-band top is the perfect cell's highest level, moved by r²SCAN's step from its k-point to the true top. The gap of 1.19 eV is HSE06's by our DFT code on r²SCAN's structure, plus the 0.07 eV by which relaxing widened it at the cell's k-point.", "With r²SCAN, VASP also relaxed the states that are stable or nearly so in a larger supercell, of 96 atoms whose images lie 13.5 Å apart, and corrected them likewise. That changed their energies by +0.02 eV at 0. HSE06 wasn't run in that cell, and its energies at those charges are given the same changes.", "The defect is neutral at every Fermi level, with no level found in the gap. No positive state was found to be stable in the gap. No negative state was found to be stable in the gap.", "Counting from the valence-band top, the study from r²SCAN's energies, in HSE06's gap of 1.12 eV on r²SCAN's structure, has no level in the gap.", "At a charge of 0, it has 4 S at 2.58 Å, where In had 4 S at 2.47 Å.", "The defect's own relaxation in HSE06 gained 0.00 eV at 0.", "Another form of this crystal is 1 meV per atom lower, so this one may be unstable to a distortion that this supercell can't hold."]}, "run_times": {"this_property": ["Our DFT code, r²SCAN single point (4 atoms, 96 k-points): 11 s on 4 vCPUs (AMD EPYC 7R43).", "Our DFT code, HSE06 single point with band energies (4 atoms, 245 k-points, bands at 4 k-points): 37 s on 16 vCPUs (AMD EPYC).", "Our DFT code, r²SCAN single point with band energies (4 atoms, 216 k-points, bands at 4 k-points): 7 s on 4 vCPUs (AMD EPYC).", "Our DFT code, r²SCAN DFPT Γ-point phonons, permittivity and Born charges with their ground state (4 atoms, 490 k-points, 5,415-point k-mesh for the density and further k-points of its own for the field's response): 2.0 min on 4 vCPUs (Intel Xeon Platinum 8488C).", "pydefect, finite-size charge corrections, 12 runs: 2 to 3 s each on 4 vCPUs (Intel Xeon), summing to 27 s.", "Its runs, timed or not, include those on the perfect crystal, and the semilocal search for the defect's structures."]}}